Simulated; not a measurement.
{"formula": "Ac2ScCrO6", "space_group": "P2_1/c", "property": "magnetic ground state among collinear orders", "method": {"name": "r²SCAN+U (U = 1 eV on Cr)", "program": "dft", "known_error": "On oxides and halides with a U in our tests, it told rightly whether a magnet has a net moment or is an antiferromagnet in 158 of 184, missed measured ordered moments by 0.3 μB on average, and gave an order to 10 of 11 that really have none."}, "notes": ["The moments are spins alone, and a site's is that within a sphere whose radius is about 0.4 of its atom's shortest bond.", "The values with spin–orbit coupling rest on a further run, with no atom moved and the spins started along c. All the others leave it out.", "In our tests on oxides, the gap in r²SCAN with a U missed measured ones by 0.5 eV on average, and was about as often too wide as too narrow."], "caution": "Some of these results are doubtful; see the notes after them.", "structure": {"cell": {"a": 5.724, "b": 5.676, "c": 9.85, "beta": 125.38}, "sites": [["Sc", "2a", 0, 0, 0], ["Cr", "2d", 0.5, 0, 0.5], ["Ac", "4e", 0.2546, 0.0102, 0.7507], ["O", "4e", 0.194, 0.0048, 0.2555], ["O", "4e", 0.2758, 0.7319, 0.033], ["O", "4e", 0.3017, 0.2415, 0.0328]], "relaxed_in": "r²SCAN+U (U = 1 eV on Cr)", "starting_structure": "a calculated one from the Alexandria database"}, "values": {"magnetic_order": "antiferromagnetic", "kind_of_order_is_decided_in_this_method": true, "net_moment_μB_per_formula_unit": 0.0, "site_moments_μB": {"Cr": [2.41, -2.41]}, "with_spin_orbit": {"sizes_of_spin_moments_μB": {"Cr": 2.4}}, "without_it_on_the_same_k_points": {"sizes_of_spin_moments_μB": {"Cr": 2.41}}, "list_of_orders": [{"order": "the ground state's order (spins opposed in 3/5 of the Cr–Cr pairs at 5.69 Å and all at 5.72 Å)", "energy_meV_per_magnetic_atom": -6.8}, {"order": "spins opposed in 4/5 of the Cr–Cr pairs at 5.69 Å and none at 5.72 Å", "energy_meV_per_magnetic_atom": -6.1}, {"order": "spins opposed in 3/5 of the Cr–Cr pairs at 5.69 Å and none at 5.72 Å", "energy_meV_per_magnetic_atom": -5.5}, {"order": "spins opposed in 2/5 of the Cr–Cr pairs at 5.69 Å and all at 5.72 Å", "energy_meV_per_magnetic_atom": -5.2}, {"order": "parallel spins", "energy_meV_per_magnetic_atom": 0}]}, "ground_state": {"method": "r²SCAN+U", "program": "dft", "energy_above_hull_meV_per_atom": 0}, "notes_on_the_results": {"notes": ["By their coarse meshes of k-points, the list's energies can be several meV off.", "Spins are opposed in 3/5 of the Cr–Cr pairs at 5.69 Å and in all at 5.72 Å. The spins form alternating (1 1 −1) layers, 4.0 Å apart.", "This is the lowest state found from nine collinear starts. The list's distances and energies, per Cr, are from rougher runs with fewer k-points, on the structure relaxed from parallel spins. With the two compared states relaxed and with the full k-points, this state lies 6.8 meV per Cr below parallel spins. The list leaves out further states, from −3.2 up."]}}